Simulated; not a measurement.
{"formula": "TiW", "space_group": "Fd-3m", "property": "electron–phonon coupling and superconductivity", "method": {"name": "An attempt at harmonic phonons and their coupling to the electrons by linear response in r²SCAN, without spin–orbit coupling, and then at the isotropic Eliashberg equations, with an assumed μ* of 0.13, the conventional value (arXiv:cond-mat/9604124), which we take at the phonons' root mean square energy", "program": "dft", "known_error": "In our tests on 39 superconductors it gave 0.3 to 5.5 times the measured transition temperature, and typically 1.3 times, on 20 its λ was typically 1.5 times the value inferred from experiment, and a few metals that hardly superconduct, or don't, got transitions of up to 12 K."}, "notes": ["Spin fluctuations are left out, and if they are strong here they would lower the transition, or remove it. Spin–orbit coupling is left out, which may matter with W.", "The remaining notes are on the crystal's structure and ground state.", "r²SCAN can give a metal moments that are too large, or that the real one lacks, and can choose the wrong order."], "caution": "Some of these results are doubtful; see the notes after them.", "structure": {"origin_choice": 2, "cell": {"a": 6.366}, "sites": [["Ti", "8a", 0.125, 0.125, 0.125], ["W", "8b", 0.375, 0.375, 0.375]], "relaxed_in": "r²SCAN", "starting_structure": "an ordered model of a disordered alloy, made by putting other elements into a structure from the Materials Project or the Crystallography Open Database and relaxing it with the learned potential PET-OMat"}, "values": {"electron_phonon_coupling_lambda": null, "superconducting_temperature_K": null}, "ground_state": {"method": "r²SCAN", "program": "dft", "energy_above_hull_meV_per_atom": 36, "magnetic_order": "ferromagnetic"}, "notes_on_the_results": {"notes": ["No value is given. The ground state has moments, which a run in PBEsol didn't keep, and this calculation is of the crystal without them.", "The run's numbers follow all the same. They may be far off.", "The DFT code relaxed the crystal again in r²SCAN, where its volume is 0.5% smaller. Linear response gave its harmonic phonons and their coupling to the electrons, on a mesh that stands for a supercell 13 Å wide. The electrons' smearing of 0.4 eV, with which the phonons were calculated, can hide a weak charge-density wave.", "Coupling: λ = 0.82, with 1.35 states per eV per atom at r²SCAN's Fermi level. The phonons that couple have a logarithmic mean of 17.7 meV and a root mean square of 20.5 meV, so λ⟨ω²⟩ = 343 meV². That product goes inversely as the mass of the atoms that move, so it weighs light atoms most, and compares the strength of scattering only between crystals of like masses. The highest phonon is 33.3 meV.", "Phonons under 17.3 meV give half of λ. By wavevector, the 45% of the zone that couples most strongly gives half. The three lowest of the 12 branches give 28%. By the atoms that move, Ti gives 0.40 and W gives 0.42.", "Transition: the isotropic Eliashberg equations give 7.9 K with an assumed repulsion of μ* = 0.13 at the phonons' root mean square energy, 10.0 K with 0.10 and 6.0 K with 0.16. McMillan's formula gives 8.3 K, and Allen and Dynes's 8.6 K.", "The anisotropic equations, which let the gap vary over the Fermi surface as it can in a clean crystal, and follow the density of states away from the Fermi level, give 8.2 K. At a quarter of that temperature, the middle 90% of the states at the Fermi level have gaps of 1.11 to 1.52 meV, a spread of 32% of their mean.", "The coupling makes the electrons 1 + λ = 1.82 times as heavy, and with that their heat capacity over the temperature is γ = 11.61 mJ/(mol K²) per formula unit. The bands alone give a plasma energy of E = 6.9 eV and a Fermi speed of v = 0.46 × 10⁶ m/s, in the mean over directions. Without defects, the London penetration depth is then ħc√(1 + λ)/E = 39 nm. Mitrović's fit gives a superconducting gap of Δ = 1.26 meV for the isotropic transition, and so a coherence length of ħv/(πΔ(1 + λ)) = 42.5 nm.", "With an eighth of the points on the mesh for the Fermi surface, λ comes out within 1%, and the transition within 0.1 K. The full mesh's density of states is within 3% of the converged one. The phonons' own mesh wasn't refined. The phonons were calculated directly at none of the wavevectors that would double the primitive cell, so an instability there could be missed."]}, "run_times": {"this_property": ["r²SCAN single point (4 atoms, 5×5×5 k-mesh): 5 s on 4 vCPUs (AMD EPYC).", "r²SCAN relaxation, 2 runs (4 atoms, 4 steps): 4 s (8×8×8 k-mesh) and 8 s (15×15×15 k-mesh) on 4 vCPUs (AMD EPYC).", "r²SCAN DFPT electron–phonon coupling with its ground state, Boltzmann resistivity and Eliashberg equations (4 atoms, 9×9×9 k-mesh, 3×3×3 q-mesh, 22×22×22 fine k- and q-mesh): 9.8 min on 16 vCPUs (AMD EPYC).", "Together these used 2.6 vCPU-hours."]}}